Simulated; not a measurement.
{"formula": "KPdPaSe3", "space_group": "Cmcm", "property": "electric field gradients and quadrupole couplings", "method": {"name": "r²SCAN+rVV10", "program": "dft", "known_error": "In our tests on 74 crystals, 83 quadrupole couplings of various elements lay typically 10% from the measured ones, and within 25% four times in five, though small ones can be far off."}, "notes": ["The gradients are for atoms at rest. Vzz is the tensor's principal value of largest size. A coupling is the size of eQVzz/h, for the isotope's tabulated quadrupole moment Q (Stone, IAEA, INDC(NDS)-0833, 2021). A site's number counts its element's sites in the structure's order.", "Spin–orbit coupling is left out, which can move the gradients at and beside Pa. In our tests it moved some heavy elements' by next to nothing, and Bi's in Bi₂Se₃ by over half.", "The remaining notes are on the crystal's structure and ground state.", "Few compounds of Pa have been made, so a missing competing phase is likelier than usual.", "With spin–orbit coupling a gap in r²SCAN+rVV10 is usually too narrow, so it needn't be nearer the real one than the gap without."], "caution": "Some of these results are doubtful; see the notes after them.", "values": {"sites": {"K": {"Vzz_1e21_V_per_m2": -0.52, "asymmetry": 0.29, "Vzz_axis": "along b", "isotope": "39K", "quadrupole_coupling_size_MHz": 0.762, "highest_NQR_line_MHz": 0.386}, "Pd": {"Vzz_1e21_V_per_m2": null}, "Pa": {"Vzz_1e21_V_per_m2": null}, "Se1": {"Vzz_1e21_V_per_m2": 9.03, "asymmetry": 0.73}, "Se2": {"Vzz_1e21_V_per_m2": 9.99, "asymmetry": 0.11}}}, "structure": {"cell": {"a": 4.096, "b": 14.359, "c": 10.42}, "sites": [["K", "4c", 0, 0.25, 0.25], ["Pd", "4c", 0, 0.5336, 0.25], ["Pa", "4a", 0, 0, 0], ["Se", "4c", 0, 0.9275, 0.25], ["Se", "8f", 0, 0.3685, 0.5481]], "relaxed_in": "r²SCAN+rVV10", "starting_structure": "a calculated one from the Alexandria database"}, "ground_state": {"method": "r²SCAN+rVV10", "program": "dft", "energy_above_hull_meV_per_atom": 0, "magnetic_order": "none"}, "notes_on_the_results": {"notes": ["In 10²¹ V/m², Vzz comes out as −1.2 (asymmetry 0.98) at Pd. That isn't given as a value, since it's what is left of large parts that cancel, on which our codes have disagreed.", "In 10²¹ V/m², Vzz comes out as +18.2 (asymmetry 0.12) at Pa. That isn't given as a value, since the f shell may be partly filled, and this calculation can't be relied on for which of its orbitals are filled.", "Where the asymmetry is near 1, Vzz's sign and axis say little.", "The remaining notes are on the crystal's structure and ground state.", "At its size, the gap in r²SCAN+rVV10 is typically 20 to 40% too narrow, by our tests, and can be under half the real one."]}, "run_times": {"this_property": ["r²SCAN+rVV10 single point with electric field gradients (12 atoms, 144 k-points): 42 s on 4 vCPUs (Intel Xeon)."]}}